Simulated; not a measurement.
{"formula": "BaSrCuAl", "space_group": "R3m", "property": "magnetic ground state among collinear orders", "method": {"name": "r²SCAN+rVV10", "program": "dft", "known_error": "On metals with no moment on V to Ni or in an f shell in our tests, it told rightly whether a magnet has a net moment or is an antiferromagnet in 4 of 7, gave moments to 7 of 18 that have no magnetic order, and made weak magnets' moments several times too large. Its competing phases and elements may have used any of our builds. Put on one zero, their energies agreed within 0.13 meV per atom in nine of ten, but about one magnetic run in fifty ended in another state."}, "notes": ["The moments are spins alone, and a site's is that within a sphere whose radius is about 0.4 of its atom's shortest bond.", "The polarisation is averaged over about 0.1 eV."], "caution": "Some of these results are doubtful; see the notes after them.", "values": {"magnetic_order": "ferromagnetic", "kind_of_order_is_decided_in_this_method": false, "net_moment_μB_per_formula_unit": 0.49, "magnetisation_T": 0.04, "site_moments_μB": {"Ba": 0.07}, "spin_polarisation_at_fermi_level_percent": 47, "list_of_orders": [{"order": "parallel spins", "energy_meV_per_magnetic_atom": 0}, {"order": "no moments", "energy_meV_per_magnetic_atom": 24}]}, "structure": {"cell": {"a": 4.415, "c": 25.3}, "sites": [["Ba", "3a", 0, 0, 0], ["Sr", "3a", 0, 0, 0.1746], ["Cu", "3a", 0, 0, 0.4252], ["Al", "3a", 0, 0, 0.7578]], "relaxed_in": "r²SCAN+rVV10", "starting_structure": "a calculated one from the Alexandria database"}, "ground_state": {"method": "r²SCAN+rVV10", "program": "dft", "energy_above_hull_meV_per_atom": 90}, "notes_on_the_results": {"notes": ["By their coarse meshes of k-points, the list's energies can be several meV off.", "The magnetic order is undecided, since no order with opposed spins was tried. The values are for parallel spins. DFT often gives a metal weak moments that the real one lacks, so this one's may not be real.", "This is the lowest state found from two collinear starts. The list's distances and energies, per Ba, are from rougher runs with fewer k-points, on the structure relaxed from parallel spins. With the two compared states relaxed and with the full k-points, the best other state lies 12.5 meV per Ba higher. Most of the moment lies outside the spheres of the atoms that count as magnetic, so these energies aren't couplings between those atoms' spins."]}}